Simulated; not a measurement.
{"formula": "LaCuOSe", "space_group": "P4/nmm", "property": "formation and cohesive energy", "units": {"formation energy": "eV per atom", "cohesive energy": "eV per atom"}, "notes": ["The measured volume is a single paper's, mostly at room temperature, and other papers' can differ from it by 1 or 2%.", "These energies are for 0 K, without zero-point motion, and without spin–orbit coupling unless their method names it.", "The starting structure is a measured one from the Crystallography Open Database, with 8 atoms in the primitive cell.", "A method without structure_from relaxed the crystal itself. Its time sums all of its runs on this crystal, with any search of magnetic orders. A method with structure_from starts from that ground state, whose runs its time leaves out, and so does one with relaxed_again_from, which then relaxes the crystal by its own method. Runs on elements and free atoms, which many crystals share, are mostly left out too. Machines differ, so like runs' times can differ severalfold. K-points are counted before symmetry."], "calculated": {"the local density approximation": [{"method": "LDA", "program": "our DFT code", "notes": ["Its PAW files were made for PBE, and in tests two programs' LDA formation energies typically differed by 0.01 eV per atom, and by 0.02 in oxides."], "values": {"formation energy": -2.156}, "volume_above_measured_percent": -7.1, "vCPU_hours": 0.037, "longest_run": "Our DFT code, LDA single point with band energies (8 atoms, 64 k-points, bands at 63 k-points): 12 s on 4 vCPUs (Intel Xeon)"}], "GGAs": [{"method": "BLYP", "program": "our DFT code", "values": {"formation energy": -2.058}, "volume_above_measured_percent": 7.9, "vCPU_hours": 0.051, "longest_run": "Our DFT code, BLYP relaxation (8 atoms, 64 k-points, 7 steps): 10 s on 4 vCPUs (AMD EPYC)"}, {"method": "PBE", "program": "VASP 6.6.1", "values": {"formation energy": -2.009}, "volume_above_measured_percent": 1.0}, {"method": "PBE", "program": "our DFT code", "values": {"formation energy": -2.004}, "volume_above_measured_percent": 1.0, "vCPU_hours": 0.048, "longest_run": "Our DFT code, PBE single point with band energies (8 atoms, 64 k-points, bands at 63 k-points): 12 s on 4 vCPUs (AMD EPYC)"}, {"method": "PBEsol", "program": "our DFT code", "values": {"formation energy": -2.045}, "volume_above_measured_percent": -4.2, "vCPU_hours": 0.038, "longest_run": "Our DFT code, PBEsol relaxation (8 atoms, 64 k-points, 6 steps): 9 s on 4 vCPUs (AMD EPYC)"}, {"method": "PBEsol", "program": "VASP 6.6.1", "values": {"formation energy": -2.053}, "volume_above_measured_percent": -4.2}, {"method": "revPBE", "program": "our DFT code", "values": {"formation energy": -1.918}, "volume_above_measured_percent": 3.7, "vCPU_hours": 0.052, "longest_run": "Our DFT code, revPBE single point (8 atoms, 294 k-points): 14 s on 4 vCPUs (Intel Xeon)"}, {"method": "RPBE", "program": "our DFT code", "values": {"formation energy": -1.907}, "volume_above_measured_percent": 4.7, "vCPU_hours": 0.052, "longest_run": "Our DFT code, RPBE single point with band energies (8 atoms, 64 k-points, bands at 63 k-points): 12 s on 4 vCPUs (AMD EPYC)"}], "GGAs with dispersion forces": [{"method": "BEEF-vdW", "program": "VASP 6.6.1", "values": {"formation energy": -2.031}, "volume_above_measured_percent": 3.1}, {"method": "optB86b-vdW", "program": "VASP 6.6.1", "values": {"formation energy": -2.111}, "volume_above_measured_percent": -1.9}, {"method": "optB88-vdW", "program": "VASP 6.6.1", "values": {"formation energy": -2.156}, "volume_above_measured_percent": 0.5}, {"method": "PBE+D3", "program": "our DFT code", "values": {"formation energy": -2.038}, "volume_above_measured_percent": -3.3, "vCPU_hours": 0.036, "longest_run": "Our DFT code, PBE+D3 relaxation (8 atoms, 64 k-points, 6 steps): 7 s on 4 vCPUs (AMD EPYC)"}, {"method": "rev-vdW-DF2", "program": "VASP 6.6.1", "values": {"formation energy": -2.106}, "volume_above_measured_percent": -1.5}, {"method": "revPBE+D3", "program": "our DFT code", "values": {"formation energy": -1.997}, "volume_above_measured_percent": -4.7, "vCPU_hours": 0.046, "longest_run": "Our DFT code, revPBE+D3 single point with band energies (8 atoms, 64 k-points, bands at 63 k-points): 11 s on 4 vCPUs (AMD EPYC)"}, {"method": "rVV10", "program": "VASP 6.6.1", "values": {"formation energy": -2.075}, "volume_above_measured_percent": 3.1}, {"method": "vdW-DF-cx", "program": "VASP 6.6.1", "values": {"formation energy": -2.086}, "volume_above_measured_percent": -3.6}, {"method": "vdW-DF2", "program": "VASP 6.6.1", "values": {"formation energy": -2.156}, "volume_above_measured_percent": 10.8}, {"method": "vdW-DF3-opt2", "program": "VASP 6.6.1", "values": {"formation energy": -2.121}, "volume_above_measured_percent": -2.1}], "meta-GGAs": [{"method": "LAK", "program": "VASP 6.6.1", "values": {"formation energy": -2.199}, "volume_above_measured_percent": 4.6, "notes_on_the_results": {"notes": ["Its formation energy is from double hcp La (space group P6_3/mmc, antiferromagnetic in LAK, unlike the real metal), fcc Cu (space group Fm-3m), O₂ molecules and trigonal Se (space group P3_121)."]}}, {"method": "MS2", "program": "VASP 6.6.1", "values": {"formation energy": -2.066}, "volume_above_measured_percent": -2.8}, {"method": "revTPSS", "program": "VASP 6.6.1", "notes": ["In our tests this functional took one or more elements, which it isn't run on, to energies that seem too low by over 0.1 eV per atom. A compound could do the same."], "values": {"formation energy": -2.026}, "volume_above_measured_percent": -2.8}, {"method": "r²SCAN", "program": "our DFT code", "values": {"formation energy": -2.223, "cohesive energy": 5.52}, "volume_above_measured_percent": -0.3, "vCPU_hours": 0.048, "longest_run": "Our DFT code, r²SCAN single point with band energies (8 atoms, 64 k-points, bands at 63 k-points): 16 s on 4 vCPUs (Intel Xeon)"}, {"method": "r²SCAN", "program": "VASP 6.6.1", "values": {"formation energy": -2.232, "cohesive energy": 5.52}, "volume_above_measured_percent": -0.4}, {"method": "r²SCAN+D3", "program": "our DFT code", "values": {"formation energy": -2.241}, "volume_above_measured_percent": -2.2, "vCPU_hours": 0.052, "longest_run": "Our DFT code, r²SCAN+D3 single point (8 atoms, 294 k-points): 11 s on 4 vCPUs (AMD EPYC)"}, {"method": "r²SCAN+D4", "program": "our DFT code", "values": {"formation energy": -2.247}, "volume_above_measured_percent": -1.5, "vCPU_hours": 0.044, "longest_run": "Our DFT code, r²SCAN+D4 relaxation (8 atoms, 64 k-points, 6 steps): 9 s on 4 vCPUs (AMD EPYC)"}, {"method": "r²SCAN+rVV10", "program": "our DFT code", "values": {"formation energy": -2.25, "cohesive energy": 5.73}, "volume_above_measured_percent": -1.9, "vCPU_hours": 0.044, "longest_run": "Our DFT code, r²SCAN+rVV10 relaxation (8 atoms, 64 k-points, 6 steps): 10 s on 4 vCPUs (AMD EPYC)"}, {"method": "SCAN", "program": "VASP 6.6.1", "values": {"formation energy": -2.224}, "volume_above_measured_percent": -1.2}], "hybrid functionals": [{"method": "B3LYP", "program": "our DFT code", "values": {"formation energy": -2.26}, "volume_above_measured_percent": 6.0, "vCPU_hours": 0.35, "longest_run": "Our DFT code, B3LYP relaxation (8 atoms, 75 k-points, 6 steps): 43 s on 16 vCPUs (AMD EPYC)"}, {"method": "HSE06", "program": "our DFT code", "values": {"formation energy": -2.201}, "volume_above_measured_percent": 0.2, "vCPU_hours": 0.23, "longest_run": "Our DFT code, HSE06 single point with band energies (8 atoms, 64 k-points, bands at 3 k-points): 21 s on 16 vCPUs (AMD EPYC)"}, {"method": "HSE06+D3", "program": "our DFT code", "values": {"formation energy": -2.256}, "volume_above_measured_percent": -5.4, "vCPU_hours": 0.5, "longest_run": "Our DFT code, HSE06+D3 relaxation (8 atoms, 75 k-points, 6 steps): 86 s on 16 vCPUs (Intel Xeon)"}, {"method": "HSEsol", "program": "our DFT code", "values": {"formation energy": -2.245}, "volume_above_measured_percent": -3.2, "vCPU_hours": 0.73, "longest_run": "Our DFT code, HSEsol relaxation (8 atoms, 75 k-points, 7 steps): 2.0 min on 16 vCPUs (AMD EPYC)"}, {"method": "PBE0", "program": "our DFT code", "values": {"formation energy": -2.23}, "volume_above_measured_percent": 0.2, "vCPU_hours": 0.51, "longest_run": "Our DFT code, PBE0 relaxation (8 atoms, 75 k-points, 5 steps): 87 s on 16 vCPUs (Intel Xeon)"}, {"method": "r²SCAN0", "program": "our DFT code", "values": {"formation energy": -2.381}, "volume_above_measured_percent": -0.1, "vCPU_hours": 0.45, "longest_run": "Our DFT code, r²SCAN0 single point with band energies (8 atoms, 64 k-points, bands at 3 k-points): 61 s on 16 vCPUs (Intel Xeon)"}, {"method": "r²SCANh", "program": "our DFT code", "values": {"formation energy": -2.289}, "volume_above_measured_percent": -0.2, "vCPU_hours": 0.23, "longest_run": "Our DFT code, r²SCANh relaxation (8 atoms, 75 k-points, 4 steps): 25 s on 16 vCPUs (AMD EPYC)"}]}, "without_a_value": [{"methods": ["AM05 in VASP"], "why": "It ran, and gave no value of this that we count. Its report says: Elemental O couldn't be calculated in AM05, so there is no formation energy."}, {"methods": ["r²SCAN in ABINIT"]}, {"methods": ["r²SCAN-L in VASP"], "why": "Our set-up doesn't run it."}, {"methods": ["OFR2 in VASP"], "why": "Our set-up doesn't run it."}]}